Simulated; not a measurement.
{"material": "amorphous Al₀.₅Si₀.₅O₁.₂₇N₀.₃₂ on GaN", "family": "amorphous insulators on GaN and silicon carbide", "design": {"channel": "GaN", "host": "Al", "guest": "Si", "share": 0.5, "nitrogen": 0.2}, "what": "one periodic stack of amorphous Al₀.₅Si₀.₅O₁.₂₇N₀.₃₂ and GaN(0001), with two interfaces", "formula": "Al25Ga120H18N137O71Si25", "method": "Quenched from the melt with the learned potential PET-MAD, and partly relaxed in r²SCAN with the channel's inner planes held. The barriers use this stack's line-up, HSE06 edges for the channel, and dielectric-dependent PBE0 edges for the vibrating glass. The channel is two mirrored halves, whose backs are capped with hydrogen and face each other across a gap.", "check_against_measurements": {"summary": "Barriers for holes were compared with 18 photoemission values from three groups, mostly of simple oxides on GaN. A change of insulator within one group's values was 0.63 eV off, against 1.03 eV for predicting no change, but among the metal oxides alone it was hardly better than predicting no change. Barriers for electrons failed the same check (1.6 eV off, no better than no change), and oxynitrides, the interface's own dipole and the other properties are unchecked.", "properties": {"barrier for holes": {"bar": "missed, with an error in a change of 0.63 eV, where 0.5 was allowed and predicting no change gives 1.03", "least_change_taken_as_resolved": "0.65 eV"}}, "failed": {"barrier for electrons": "an error in a change of 1.63 eV, against a bar of 0.50 and 1.60 for predicting no change"}}, "known_limit": "Against 12 measured cases on GaN and SiC, ten of this method's conduction edges were within about 0.8 eV, as often high as low. MgO's was about 3 eV too low, and that of an oxide of Al and Ti 1.5 eV too high. So a change in the barrier for electrons between insulators was no better than predicting none.", "caveats": ["By our own rule, a cell is partly crystallised if its cations' strongest Bragg peak is over half a perfect crystal's. Glassy ones have 0.15 to 0.4 of it, and some lie between.", "The hybrid's gaps of these glasses can miss those of real films by about 2 eV either way. Silica's is 9.9 eV against a measured 8.9 (Afanas'ev and Stesmans, 2000), and MgO's barriers on GaN are 2.3 eV for holes and 0.1 for electrons, against a measured 1.2 and 2.8 (Supardan and colleagues, 2019)."], "against_photoemission": "This very pair wasn't compared. In the check's Al₂O₃ on GaN, the insulator's conduction edge over the channel's valence edge is 0.13 eV above the median of 3 series of measurements (whose values span 0.8 eV), and the barrier for holes is within 0.1 eV of the median of 2 series of measurements (whose values span 0.8 eV). In the check's Al₀.₆₄Ti₀.₃₆O₁.₆₈ on GaN, the insulator's conduction edge over the channel's valence edge is 1.55 eV above one group's measured value, and the barrier for holes is 0.66 eV above one group's measured value. In the check's SiO₂ on GaN, the barrier for holes is within 0.1 eV of the median of 2 series of measurements (whose values span 1.2 eV). Nitrogen moves the valence edge, and this design may miss by another amount.", "quench_ps": 13.8, "partly_crystallised": false, "strongest_bragg_peak_of_the_cations": 0.183, "barriers_ev": {"electrons": 3.353, "holes": 0.385}, "r2scan_gap_at_one_k_point_ev": 0.423, "largest_force_left_ev_angstrom": 0.08, "structure_from_learned_potential": {"lattice_angstrom": [[9.567, 5.524, 0.0], [-9.567, 5.524, 0.0], [0.0, 0.0, 47.936]], "sites_fractional": [["Ga", 0.0012, 0.5047, 0.5836], ["Ga", 0.1625, 0.8331, 0.5856], ["Ga", 0.9992, 0.0006, 0.5895], ["Ga", 0.1676, 0.3353, 0.5838], ["Ga", 0.3375, 0.6687, 0.5834], ["Ga", 0.3334, 0.1654, 0.5783], ["Ga", 0.5005, 0.4986, 0.5817], ["Ga", 0.6702, 0.832, 0.5823], ["Ga", 0.5013, 0.9933, 0.5864], ["Ga", 0.6695, 0.3338, 0.5865], ["Ga", 0.8348, 0.6672, 0.5828], ["Ga", 0.8347, 0.1721, 0.5848], ["N", 0.1707, 0.6688, 0.5718], ["N", 0.3353, 0.9981, 0.573], ["N", 0.167, 0.1674, 0.5721], ["N", 0.3336, 0.5001, 0.5711], ["N", 0.5026, 0.832, 0.5706], ["N", 0.5026, 0.3308, 0.5711], ["N", 0.6667, 0.6631, 0.5699], ["N", 0.8358, 0.0052, 0.5725], ["N", 0.6639, 0.1641, 0.5731], ["N", 0.8332, 0.4987, 0.5702], ["N", 0.9986, 0.8392, 0.5716], ["N", 0.0023, 0.3366, 0.5714], ["Ga", 0.1668, 0.6667, 0.5309], ["Ga", 0.3337, 0.9977, 0.5308], ["Ga", 0.1643, 0.1658, 0.5307], ["Ga", 0.333, 0.5001, 0.5303], ["Ga", 0.5006, 0.8334, 0.5304], ["Ga", 0.5023, 0.334, 0.53], ["Ga", 0.6675, 0.6666, 0.5298], ["Ga", 0.8348, 0.0014, 0.5315], ["Ga", 0.6664, 0.1664, 0.5316], ["Ga", 0.8331, 0.4997, 0.5304], ["Ga", 0.9997, 0.835, 0.5313], ["Ga", 0.9999, 0.3338, 0.5307], ["N", 0.0, 0.5, 0.5178], ["N", 0.1667, 0.8333, 0.5178], ["N", 0.0, 0.0, 0.5178], ["N", 0.1667, 0.3333, 0.5178], ["N", 0.3333, 0.6667, 0.5178], ["N", 0.3333, 0.1667, 0.5178], ["N", 0.5, 0.5, 0.5178], ["N", 0.6667, 0.8333, 0.5178], ["N", 0.5, 0.0, 0.5178], ["N", 0.6667, 0.3333, 0.5178], ["N", 0.8333, 0.6667, 0.5178], ["N", 0.8333, 0.1667, 0.5178], ["Ga", 0.0, 0.5, 0.4769], ["Ga", 0.1667, 0.8333, 0.4769], ["Ga", 0.0, 0.0, 0.4769], ["Ga", 0.1667, 0.3333, 0.4769], ["Ga", 0.3333, 0.6667, 0.4769], ["Ga", 0.3333, 0.1667, 0.4769], ["Ga", 0.5, 0.5, 0.4769], ["Ga", 0.6667, 0.8333, 0.4769], ["Ga", 0.5, 0.0, 0.4769], ["Ga", 0.6667, 0.3333, 0.4769], ["Ga", 0.8333, 0.6667, 0.4769], ["Ga", 0.8333, 0.1667, 0.4769], ["N", 0.1667, 0.6667, 0.4636], ["N", 0.3333, 1.0, 0.4636], ["N", 0.1667, 0.1667, 0.4636], ["N", 0.3333, 0.5, 0.4636], ["N", 0.5, 0.8333, 0.4636], ["N", 0.5, 0.3333, 0.4636], ["N", 0.6667, 0.6667, 0.4636], ["N", 0.8333, 1.0, 0.4636], ["N", 0.6667, 0.1667, 0.4636], ["N", 0.8333, 0.5, 0.4636], ["N", 0.0, 0.8333, 0.4636], ["N", 1.0, 0.3333, 0.4636], ["Ga", 0.1667, 0.6667, 0.4228], ["Ga", 0.3333, 1.0, 0.4228], ["Ga", 0.1667, 0.1667, 0.4228], ["Ga", 0.3333, 0.5, 0.4228], ["Ga", 0.5, 0.8333, 0.4228], ["Ga", 0.5, 0.3333, 0.4228], ["Ga", 0.6667, 0.6667, 0.4228], ["Ga", 0.8333, 1.0, 0.4228], ["Ga", 0.6667, 0.1667, 0.4228], ["Ga", 0.8333, 0.5, 0.4228], ["Ga", 0.0, 0.8333, 0.4228], ["Ga", 1.0, 0.3333, 0.4228], ["N", 0.0, 0.5, 0.4094], ["N", 0.1667, 0.8333, 0.4094], ["N", 0.0, 0.0, 0.4094], ["N", 0.1667, 0.3333, 0.4094], ["N", 0.3333, 0.6667, 0.4094], ["N", 0.3333, 0.1667, 0.4094], ["N", 0.5, 0.5, 0.4094], ["N", 0.6667, 0.8333, 0.4094], ["N", 0.5, 0.0, 0.4094], ["N", 0.6667, 0.3333, 0.4094], ["N", 0.8333, 0.6667, 0.4094], ["N", 0.8333, 0.1667, 0.4094], ["Ga", 0.0, 0.5, 0.3686], ["Ga", 0.1667, 0.8333, 0.3686], ["Ga", 0.0, 0.0, 0.3686], ["Ga", 0.1667, 0.3333, 0.3686], ["Ga", 0.3333, 0.6667, 0.3686], ["Ga", 0.3333, 0.1667, 0.3686], ["Ga", 0.5, 0.5, 0.3686], ["Ga", 0.6667, 0.8333, 0.3686], ["Ga", 0.5, 0.0, 0.3686], ["Ga", 0.6667, 0.3333, 0.3686], ["Ga", 0.8333, 0.6667, 0.3686], ["Ga", 0.8333, 0.1667, 0.3686], ["N", 0.1667, 0.6667, 0.3552], ["N", 0.3333, 1.0, 0.3552], ["N", 0.1667, 0.1667, 0.3552], ["N", 0.3333, 0.5, 0.3552], ["N", 0.5, 0.8333, 0.3552], ["N", 0.5, 0.3333, 0.3552], ["N", 0.6667, 0.6667, 0.3552], ["N", 0.8333, 1.0, 0.3552], ["N", 0.6667, 0.1667, 0.3552], ["N", 0.8333, 0.5, 0.3552], ["N", 0.0, 0.8333, 0.3552], ["N", 1.0, 0.3333, 0.3552], ["H", 0.3333, 1.0, 0.334], ["H", 0.1667, 0.1667, 0.334], ["H", 0.3333, 0.5, 0.334], ["H", 0.5, 0.8333, 0.334], ["H", 0.6667, 0.6667, 0.334], ["H", 0.6667, 0.1667, 0.334], ["H", 0.8333, 0.5, 0.334], ["H", 0.0, 0.8333, 0.334], ["H", 1.0, 0.3333, 0.334], ["Ga", 0.0015, 0.5018, 0.9991], ["Ga", 0.1694, 0.8361, 0.0001], ["Ga", 0.9973, 0.0022, 0.0014], ["Ga", 0.1727, 0.338, 0.999], ["Ga", 0.3369, 0.6679, 0.0023], ["Ga", 0.3329, 0.1715, 0.9997], ["Ga", 0.5152, 0.5001, 0.9966], ["Ga", 0.6676, 0.8376, 0.003], ["Ga", 0.4994, 0.0073, 0.9996], ["Ga", 0.6764, 0.3378, 0.9984], ["Ga", 0.847, 0.6758, 0.0001], ["Ga", 0.8362, 0.1683, 0.0023], ["N", 0.1682, 0.6672, 0.0131], ["N", 0.3343, 0.0044, 0.0128], ["N", 0.1664, 0.1703, 0.0128], ["N", 0.344, 0.5019, 0.0122], ["N", 0.499, 0.8392, 0.0136], ["N", 0.5045, 0.3306, 0.0132], ["N", 0.674, 0.6723, 0.0126], ["N", 0.8323, 0.0028, 0.0157], ["N", 0.6677, 0.1667, 0.0129], ["N", 0.8399, 0.5049, 0.0146], ["N", 0.0073, 0.842, 0.0142], ["N", 0.0047, 0.3357, 0.013], ["Ga", 0.1658, 0.6663, 0.0541], ["Ga", 0.3334, 0.0009, 0.0539], ["Ga", 0.1669, 0.1674, 0.054], ["Ga", 0.3356, 0.4995, 0.0535], ["Ga", 0.4998, 0.8346, 0.0547], ["Ga", 0.5011, 0.3333, 0.0535], ["Ga", 0.6674, 0.666, 0.0537], ["Ga", 0.8335, 0.0005, 0.0555], ["Ga", 0.6664, 0.1672, 0.054], ["Ga", 0.8341, 0.5003, 0.0543], ["Ga", 0.0005, 0.8338, 0.0545], ["Ga", 0.0013, 0.3343, 0.0541], ["N", 0.0, 0.5, 0.0675], ["N", 0.1667, 0.8333, 0.0675], ["N", 0.0, 0.0, 0.0675], ["N", 0.1667, 0.3333, 0.0675], ["N", 0.3333, 0.6667, 0.0675], ["N", 0.3333, 0.1667, 0.0675], ["N", 0.5, 0.5, 0.0675], ["N", 0.6667, 0.8333, 0.0675], ["N", 0.5, 0.0, 0.0675], ["N", 0.6667, 0.3333, 0.0675], ["N", 0.8333, 0.6667, 0.0675], ["N", 0.8333, 0.1667, 0.0675], ["Ga", 0.0, 0.5, 0.1084], ["Ga", 0.1667, 0.8333, 0.1084], ["Ga", 0.0, 0.0, 0.1084], ["Ga", 0.1667, 0.3333, 0.1084], ["Ga", 0.3333, 0.6667, 0.1084], ["Ga", 0.3333, 0.1667, 0.1084], ["Ga", 0.5, 0.5, 0.1084], ["Ga", 0.6667, 0.8333, 0.1084], ["Ga", 0.5, 0.0, 0.1084], ["Ga", 0.6667, 0.3333, 0.1084], ["Ga", 0.8333, 0.6667, 0.1084], ["Ga", 0.8333, 0.1667, 0.1084], ["N", 0.1667, 0.6667, 0.1217], ["N", 0.3333, 1.0, 0.1217], ["N", 0.1667, 0.1667, 0.1217], ["N", 0.3333, 0.5, 0.1217], ["N", 0.5, 0.8333, 0.1217], ["N", 0.5, 0.3333, 0.1217], ["N", 0.6667, 0.6667, 0.1217], ["N", 0.8333, 1.0, 0.1217], ["N", 0.6667, 0.1667, 0.1217], ["N", 0.8333, 0.5, 0.1217], ["N", 0.0, 0.8333, 0.1217], ["N", 1.0, 0.3333, 0.1217], ["Ga", 0.1667, 0.6667, 0.1625], ["Ga", 0.3333, 1.0, 0.1625], ["Ga", 0.1667, 0.1667, 0.1625], ["Ga", 0.3333, 0.5, 0.1625], ["Ga", 0.5, 0.8333, 0.1625], ["Ga", 0.5, 0.3333, 0.1625], ["Ga", 0.6667, 0.6667, 0.1625], ["Ga", 0.8333, 1.0, 0.1625], ["Ga", 0.6667, 0.1667, 0.1625], ["Ga", 0.8333, 0.5, 0.1625], ["Ga", 0.0, 0.8333, 0.1625], ["Ga", 1.0, 0.3333, 0.1625], ["N", 0.0, 0.5, 0.1759], ["N", 0.1667, 0.8333, 0.1759], ["N", 0.0, 0.0, 0.1759], ["N", 0.1667, 0.3333, 0.1759], ["N", 0.3333, 0.6667, 0.1759], ["N", 0.3333, 0.1667, 0.1759], ["N", 0.5, 0.5, 0.1759], ["N", 0.6667, 0.8333, 0.1759], ["N", 0.5, 0.0, 0.1759], ["N", 0.6667, 0.3333, 0.1759], ["N", 0.8333, 0.6667, 0.1759], ["N", 0.8333, 0.1667, 0.1759], ["Ga", 0.0, 0.5, 0.2167], ["Ga", 0.1667, 0.8333, 0.2167], ["Ga", 0.0, 0.0, 0.2167], ["Ga", 0.1667, 0.3333, 0.2167], ["Ga", 0.3333, 0.6667, 0.2167], ["Ga", 0.3333, 0.1667, 0.2167], ["Ga", 0.5, 0.5, 0.2167], ["Ga", 0.6667, 0.8333, 0.2167], ["Ga", 0.5, 0.0, 0.2167], ["Ga", 0.6667, 0.3333, 0.2167], ["Ga", 0.8333, 0.6667, 0.2167], ["Ga", 0.8333, 0.1667, 0.2167], ["N", 0.1667, 0.6667, 0.2301], ["N", 0.3333, 1.0, 0.2301], ["N", 0.1667, 0.1667, 0.2301], ["N", 0.3333, 0.5, 0.2301], ["N", 0.5, 0.8333, 0.2301], ["N", 0.5, 0.3333, 0.2301], ["N", 0.6667, 0.6667, 0.2301], ["N", 0.8333, 1.0, 0.2301], ["N", 0.6667, 0.1667, 0.2301], ["N", 0.8333, 0.5, 0.2301], ["N", 0.0, 0.8333, 0.2301], ["N", 1.0, 0.3333, 0.2301], ["H", 0.3333, 1.0, 0.2513], ["H", 0.1667, 0.1667, 0.2513], ["H", 0.3333, 0.5, 0.2513], ["H", 0.5, 0.8333, 0.2513], ["H", 0.6667, 0.6667, 0.2513], ["H", 0.6667, 0.1667, 0.2513], ["H", 0.8333, 0.5, 0.2513], ["H", 0.0, 0.8333, 0.2513], ["H", 1.0, 0.3333, 0.2513], ["O", 0.0373, 0.4726, 0.9608], ["Al", 0.7741, 0.6721, 0.6971], ["O", 0.9634, 0.9207, 0.8233], ["Al", 0.6718, 0.8828, 0.8941], ["O", 0.5615, 0.8065, 0.6639], ["Al", 0.4031, 0.104, 0.9394], ["O", 0.3571, 0.5081, 0.671], ["Si", 0.2712, 0.7643, 0.6961], ["O", 0.8249, 0.7482, 0.8655], ["O", 0.0126, 0.7287, 0.8342], ["O", 0.1566, 0.5981, 0.7025], ["Al", 0.5604, 0.1236, 0.7619], ["Si", 0.1324, 0.6229, 0.8952], ["N", 0.6871, 0.3545, 0.6259], ["Al", 0.3435, 0.4895, 0.6364], ["Si", 0.7448, 0.5132, 0.9517], ["Al", 0.3886, 0.1237, 0.8238], ["O", 0.1979, 0.5662, 0.7614], ["O", 0.4893, 0.2629, 0.9217], ["Si", 0.808, 0.0577, 0.7838], ["O", 0.6341, 0.2562, 0.7309], ["N", 0.2385, 0.5743, 0.9096], ["Si", 0.6806, 0.7678, 0.6507], ["O", 0.6768, 0.8002, 0.6191], ["Al", 0.5894, 0.8259, 0.705], ["Si", 0.2491, 0.9183, 0.7438], ["N", 0.9752, 0.6783, 0.6751], ["Si", 0.9778, 0.0024, 0.6604], ["Al", 0.0989, 0.1373, 0.7536], ["O", 0.7397, 0.3846, 0.8753], ["O", 0.9697, 0.5599, 0.7862], ["O", 0.6675, 0.7123, 0.8235], ["Al", 0.4437, 0.4678, 0.7579], ["N", 0.2279, 0.1302, 0.8103], ["O", 0.4044, 0.7609, 0.7132], ["Si", 0.6019, 0.3775, 0.7188], ["N", 0.8865, 0.6629, 0.962], ["O", 0.9047, 0.4934, 0.7346], ["O", 0.4717, 0.9979, 0.9571], ["O", 0.7073, 0.5174, 0.9181], ["Al", 0.2731, 0.2866, 0.9359], ["O", 0.6131, 0.6775, 0.7068], ["Si", 0.0488, 0.825, 0.6963], ["O", 0.8417, 0.1615, 0.9613], ["O", 0.8708, 0.243, 0.6234], ["O", 0.3205, 0.9546, 0.8402], ["O", 0.3208, 0.7972, 0.6639], ["Si", 0.6617, 0.6634, 0.8554], ["Al", 0.4198, 0.6134, 0.9035], ["Al", 0.9233, 0.5144, 0.6964], ["O", 0.5872, 0.4975, 0.8591], ["O", 0.817, 0.6829, 0.7827], ["Si", 0.6892, 0.7275, 0.7895], ["O", 0.7714, 0.0735, 0.816], ["Al", 0.6562, 0.5003, 0.6347], ["O", 0.1749, 0.3601, 0.6233], ["Si", 0.976, 0.8444, 0.8509], ["O", 0.1702, 0.836, 0.962], ["Al", 0.1944, 0.7688, 0.8358], ["O", 0.0071, 0.1046, 0.7241], ["O", 0.7377, 0.4596, 0.8236], ["Si", 0.0568, 0.0883, 0.8146], ["O", 0.5818, 0.4498, 0.7459], ["O", 0.2949, 0.2922, 0.7639], ["O", 0.3119, 0.1687, 0.9606], ["O", 0.057, 0.6732, 0.9178], ["Si", 0.4369, 0.8074, 0.6427], ["O", 0.2881, 0.0036, 0.9103], ["O", 0.9042, 0.269, 0.7147], ["O", 0.7354, 0.9878, 0.7075], ["N", 0.9892, 0.1113, 0.7836], ["Al", 0.2637, 0.5811, 0.7288], ["O", 0.736, 0.4913, 0.6994], ["N", 0.9222, 0.7669, 0.7216], ["O", 0.6577, 0.8904, 0.9649], ["Al", 0.817, 0.3004, 0.741], ["O", 0.8756, 0.3879, 0.6693], ["Si", 0.1251, 0.0033, 0.9064], ["O", 0.6516, 0.612, 0.6607], ["Si", 0.031, 0.7601, 0.9428], ["O", 0.8253, 0.8544, 0.6674], ["Al", 0.4872, 0.8447, 0.9492], ["O", 0.9401, 0.9899, 0.9653], ["Al", 0.2065, 0.5226, 0.9463], ["Si", 0.141, 0.6495, 0.7797], ["Al", 0.4551, 0.5019, 0.6979], ["Al", 0.9896, 0.6777, 0.6376], ["O", 0.2239, 0.7582, 0.8728], ["Al", 0.9376, 0.6692, 0.7522], ["Si", 0.8726, 0.3654, 0.8804], ["O", 0.5116, 0.807, 0.9148], ["O", 0.7495, 0.9833, 0.8655], ["Si", 0.8489, 0.1139, 0.846], ["N", 0.0058, 0.0536, 0.6261], ["O", 0.0126, 0.1544, 0.8407], ["O", 0.5383, 0.6171, 0.7772], ["O", 0.1313, 0.813, 0.6219], ["N", 0.2155, 0.8716, 0.7085], ["N", 0.1319, 0.777, 0.7616], ["N", 0.9626, 0.1397, 0.6724], ["Al", 0.8723, 0.3286, 0.9468], ["O", 0.7987, 0.974, 0.9189], ["O", 0.0161, 0.5134, 0.8736], ["Si", 0.5398, 0.4288, 0.9266], ["O", 0.8612, 0.2554, 0.8574], ["O", 0.3698, 0.6605, 0.6232], ["O", 0.5071, 0.2366, 0.8474], ["O", 0.4875, 0.4738, 0.6205], ["O", 0.8831, 0.3195, 0.9115], ["O", 0.2151, 0.0515, 0.7528], ["Si", 0.6421, 0.3885, 0.8509], ["Si", 0.8405, 0.368, 0.6372], ["N", 0.4609, 0.1677, 0.7872], ["N", 0.4075, 0.4519, 0.9163], ["Si", 0.3144, 0.1674, 0.7794], ["O", 0.4135, 0.9766, 0.7475], ["O", 0.8236, 0.6451, 0.6213], ["O", 0.3598, 0.4966, 0.7284], ["O", 0.2259, 0.6919, 0.8088], ["O", 0.3503, 0.6804, 0.9627], ["N", 0.5816, 0.4888, 0.9614], ["O", 0.4951, 0.9411, 0.6231], ["O", 0.5743, 0.706, 0.8777], ["O", 0.7309, 0.8831, 0.7781], ["O", 0.0795, 0.9602, 0.6766], ["Si", 0.8181, 0.0046, 0.9512], ["Al", 0.0114, 0.2186, 0.6385], ["O", 0.1568, 0.156, 0.9136], ["Si", 0.8963, 0.1249, 0.7054], ["N", 0.7428, 0.3628, 0.9614], ["Al", 0.8753, 0.6021, 0.8095], ["O", 0.977, 0.5137, 0.6226], ["O", 0.476, 0.3536, 0.6979], ["N", 0.7408, 0.1449, 0.7647], ["Al", 0.2682, 0.9393, 0.8759], ["N", 0.1054, 0.9458, 0.8729], ["O", 0.0164, 0.8797, 0.9258], ["O", 0.2053, 0.3659, 0.9594]]}, "structure_after_r2scan": {"lattice_angstrom": [[9.567, 5.524, 0.0], [-9.567, 5.524, 0.0], [0.0, 0.0, 47.936]], "sites_fractional": [["Ga", 0.9992, 0.5017, 0.5844], ["Ga", 0.1604, 0.8301, 0.5861], ["Ga", 0.9981, 0.9985, 0.5901], ["Ga", 0.1651, 0.3326, 0.5843], ["Ga", 0.3358, 0.6663, 0.5841], ["Ga", 0.3325, 0.1643, 0.5793], ["Ga", 0.499, 0.497, 0.5825], ["Ga", 0.6685, 0.8296, 0.5832], ["Ga", 0.4986, 0.9899, 0.5872], ["Ga", 0.6676, 0.3316, 0.5871], ["Ga", 0.8331, 0.6646, 0.5837], ["Ga", 0.8326, 0.169, 0.5854], ["N", 0.169, 0.6659, 0.572], ["N", 0.3335, 0.9961, 0.5733], ["N", 0.1657, 0.1656, 0.5722], ["N", 0.332, 0.4979, 0.5714], ["N", 0.501, 0.8296, 0.5709], ["N", 0.5015, 0.3296, 0.5713], ["N", 0.6656, 0.6614, 0.5702], ["N", 0.8338, 0.0026, 0.5727], ["N", 0.6618, 0.1612, 0.5734], ["N", 0.8322, 0.4968, 0.5705], ["N", 0.9968, 0.8366, 0.5719], ["N", 0.0001, 0.3341, 0.5715], ["Ga", 0.1666, 0.6663, 0.5313], ["Ga", 0.3335, 0.9975, 0.5312], ["Ga", 0.1643, 0.1658, 0.531], ["Ga", 0.3328, 0.5, 0.5307], ["Ga", 0.5004, 0.8331, 0.5308], ["Ga", 0.5021, 0.3339, 0.5303], ["Ga", 0.6674, 0.6665, 0.5303], ["Ga", 0.8343, 0.0009, 0.5319], ["Ga", 0.666, 0.1659, 0.532], ["Ga", 0.8331, 0.4997, 0.5308], ["Ga", 0.9992, 0.8346, 0.5317], ["Ga", 0.9996, 0.3337, 0.531], ["N", 0.0, 0.5, 0.5178], ["N", 0.1667, 0.8333, 0.5178], ["N", 0.0, 0.0, 0.5178], ["N", 0.1667, 0.3333, 0.5178], ["N", 0.3333, 0.6667, 0.5178], ["N", 0.3333, 0.1667, 0.5178], ["N", 0.5, 0.5, 0.5178], ["N", 0.6667, 0.8333, 0.5178], ["N", 0.5, 0.0, 0.5178], ["N", 0.6667, 0.3333, 0.5178], ["N", 0.8333, 0.6667, 0.5178], ["N", 0.8333, 0.1667, 0.5178], ["Ga", 0.0, 0.5, 0.4769], ["Ga", 0.1667, 0.8333, 0.4769], ["Ga", 0.0, 0.0, 0.4769], ["Ga", 0.1667, 0.3333, 0.4769], ["Ga", 0.3333, 0.6667, 0.4769], ["Ga", 0.3333, 0.1667, 0.4769], ["Ga", 0.5, 0.5, 0.4769], ["Ga", 0.6667, 0.8333, 0.4769], ["Ga", 0.5, 0.0, 0.4769], ["Ga", 0.6667, 0.3333, 0.4769], ["Ga", 0.8333, 0.6667, 0.4769], ["Ga", 0.8333, 0.1667, 0.4769], ["N", 0.1667, 0.6667, 0.4636], ["N", 0.3333, 1.0, 0.4636], ["N", 0.1667, 0.1667, 0.4636], ["N", 0.3333, 0.5, 0.4636], ["N", 0.5, 0.8333, 0.4636], ["N", 0.5, 0.3333, 0.4636], ["N", 0.6667, 0.6667, 0.4636], ["N", 0.8333, 1.0, 0.4636], ["N", 0.6667, 0.1667, 0.4636], ["N", 0.8333, 0.5, 0.4636], ["N", 0.0, 0.8333, 0.4636], ["N", 1.0, 0.3333, 0.4636], ["Ga", 0.1667, 0.6667, 0.4228], ["Ga", 0.3333, 1.0, 0.4228], ["Ga", 0.1667, 0.1667, 0.4228], ["Ga", 0.3333, 0.5, 0.4228], ["Ga", 0.5, 0.8333, 0.4228], ["Ga", 0.5, 0.3333, 0.4228], ["Ga", 0.6667, 0.6667, 0.4228], ["Ga", 0.8333, 1.0, 0.4228], ["Ga", 0.6667, 0.1667, 0.4228], ["Ga", 0.8333, 0.5, 0.4228], ["Ga", 0.0, 0.8333, 0.4228], ["Ga", 1.0, 0.3333, 0.4228], ["N", 0.0, 0.5, 0.4094], ["N", 0.1667, 0.8333, 0.4094], ["N", 0.0, 0.0, 0.4094], ["N", 0.1667, 0.3333, 0.4094], ["N", 0.3333, 0.6667, 0.4094], ["N", 0.3333, 0.1667, 0.4094], ["N", 0.5, 0.5, 0.4094], ["N", 0.6667, 0.8333, 0.4094], ["N", 0.5, 0.0, 0.4094], ["N", 0.6667, 0.3333, 0.4094], ["N", 0.8333, 0.6667, 0.4094], ["N", 0.8333, 0.1667, 0.4094], ["Ga", 0.0, 0.5, 0.3686], ["Ga", 0.1667, 0.8333, 0.3686], ["Ga", 0.0, 0.0, 0.3686], ["Ga", 0.1667, 0.3333, 0.3686], ["Ga", 0.3333, 0.6667, 0.3686], ["Ga", 0.3333, 0.1667, 0.3686], ["Ga", 0.5, 0.5, 0.3686], ["Ga", 0.6667, 0.8333, 0.3686], ["Ga", 0.5, 0.0, 0.3686], ["Ga", 0.6667, 0.3333, 0.3686], ["Ga", 0.8333, 0.6667, 0.3686], ["Ga", 0.8333, 0.1667, 0.3686], ["N", 0.1667, 0.6667, 0.3552], ["N", 0.3333, 1.0, 0.3552], ["N", 0.1667, 0.1667, 0.3552], ["N", 0.3333, 0.5, 0.3552], ["N", 0.5, 0.8333, 0.3552], ["N", 0.5, 0.3333, 0.3552], ["N", 0.6667, 0.6667, 0.3552], ["N", 0.8333, 1.0, 0.3552], ["N", 0.6667, 0.1667, 0.3552], ["N", 0.8333, 0.5, 0.3552], ["N", 0.0, 0.8333, 0.3552], ["N", 1.0, 0.3333, 0.3552], ["H", 0.3333, 1.0, 0.334], ["H", 0.1667, 0.1667, 0.334], ["H", 0.3333, 0.5, 0.334], ["H", 0.5, 0.8333, 0.334], ["H", 0.6667, 0.6667, 0.334], ["H", 0.6667, 0.1667, 0.334], ["H", 0.8333, 0.5, 0.334], ["H", 0.0, 0.8333, 0.334], ["H", 1.0, 0.3333, 0.334], ["Ga", 0.9999, 0.5006, 0.9987], ["Ga", 0.1673, 0.8349, 0.0001], ["Ga", 0.9951, 0.0014, 0.0014], ["Ga", 0.1711, 0.3361, 0.9986], ["Ga", 0.3345, 0.6666, 0.002], ["Ga", 0.3295, 0.1683, 0.0004], ["Ga", 0.5133, 0.5003, 0.9973], ["Ga", 0.6655, 0.8372, 0.0029], ["Ga", 0.4973, 0.0061, 0.9996], ["Ga", 0.6741, 0.3363, 0.9986], ["Ga", 0.8448, 0.6746, 0.0002], ["Ga", 0.8346, 0.1673, 0.0022], ["N", 0.1662, 0.666, 0.0132], ["N", 0.3326, 0.0022, 0.0133], ["N", 0.1636, 0.1691, 0.0132], ["N", 0.342, 0.5011, 0.0123], ["N", 0.4968, 0.8381, 0.0137], ["N", 0.5023, 0.3295, 0.0133], ["N", 0.673, 0.6729, 0.0129], ["N", 0.83, 0.0022, 0.0159], ["N", 0.6661, 0.1657, 0.013], ["N", 0.8384, 0.5037, 0.0146], ["N", 0.0056, 0.8412, 0.0142], ["N", 0.0034, 0.3346, 0.0131], ["Ga", 0.1654, 0.666, 0.0539], ["Ga", 0.3332, 0.0004, 0.054], ["Ga", 0.1663, 0.1674, 0.0539], ["Ga", 0.3352, 0.4994, 0.0534], ["Ga", 0.4993, 0.8345, 0.0545], ["Ga", 0.5009, 0.333, 0.0535], ["Ga", 0.6675, 0.6665, 0.0537], ["Ga", 0.8332, 0.0005, 0.0554], ["Ga", 0.6661, 0.167, 0.0539], ["Ga", 0.8341, 0.5002, 0.0542], ["Ga", 0.0003, 0.8339, 0.0543], ["Ga", 0.0012, 0.3342, 0.0538], ["N", 0.0, 0.5, 0.0675], ["N", 0.1667, 0.8333, 0.0675], ["N", 0.0, 0.0, 0.0675], ["N", 0.1667, 0.3333, 0.0675], ["N", 0.3333, 0.6667, 0.0675], ["N", 0.3333, 0.1667, 0.0675], ["N", 0.5, 0.5, 0.0675], ["N", 0.6667, 0.8333, 0.0675], ["N", 0.5, 0.0, 0.0675], ["N", 0.6667, 0.3333, 0.0675], ["N", 0.8333, 0.6667, 0.0675], ["N", 0.8333, 0.1667, 0.0675], ["Ga", 0.0, 0.5, 0.1084], ["Ga", 0.1667, 0.8333, 0.1084], ["Ga", 0.0, 0.0, 0.1084], ["Ga", 0.1667, 0.3333, 0.1084], ["Ga", 0.3333, 0.6667, 0.1084], ["Ga", 0.3333, 0.1667, 0.1084], ["Ga", 0.5, 0.5, 0.1084], ["Ga", 0.6667, 0.8333, 0.1084], ["Ga", 0.5, 0.0, 0.1084], ["Ga", 0.6667, 0.3333, 0.1084], ["Ga", 0.8333, 0.6667, 0.1084], ["Ga", 0.8333, 0.1667, 0.1084], ["N", 0.1667, 0.6667, 0.1217], ["N", 0.3333, 1.0, 0.1217], ["N", 0.1667, 0.1667, 0.1217], ["N", 0.3333, 0.5, 0.1217], ["N", 0.5, 0.8333, 0.1217], ["N", 0.5, 0.3333, 0.1217], ["N", 0.6667, 0.6667, 0.1217], ["N", 0.8333, 1.0, 0.1217], ["N", 0.6667, 0.1667, 0.1217], ["N", 0.8333, 0.5, 0.1217], ["N", 0.0, 0.8333, 0.1217], ["N", 1.0, 0.3333, 0.1217], ["Ga", 0.1667, 0.6667, 0.1625], ["Ga", 0.3333, 1.0, 0.1625], ["Ga", 0.1667, 0.1667, 0.1625], ["Ga", 0.3333, 0.5, 0.1625], ["Ga", 0.5, 0.8333, 0.1625], ["Ga", 0.5, 0.3333, 0.1625], ["Ga", 0.6667, 0.6667, 0.1625], ["Ga", 0.8333, 1.0, 0.1625], ["Ga", 0.6667, 0.1667, 0.1625], ["Ga", 0.8333, 0.5, 0.1625], ["Ga", 0.0, 0.8333, 0.1625], ["Ga", 1.0, 0.3333, 0.1625], ["N", 0.0, 0.5, 0.1759], ["N", 0.1667, 0.8333, 0.1759], ["N", 0.0, 0.0, 0.1759], ["N", 0.1667, 0.3333, 0.1759], ["N", 0.3333, 0.6667, 0.1759], ["N", 0.3333, 0.1667, 0.1759], ["N", 0.5, 0.5, 0.1759], ["N", 0.6667, 0.8333, 0.1759], ["N", 0.5, 0.0, 0.1759], ["N", 0.6667, 0.3333, 0.1759], ["N", 0.8333, 0.6667, 0.1759], ["N", 0.8333, 0.1667, 0.1759], ["Ga", 0.0, 0.5, 0.2167], ["Ga", 0.1667, 0.8333, 0.2167], ["Ga", 0.0, 0.0, 0.2167], ["Ga", 0.1667, 0.3333, 0.2167], ["Ga", 0.3333, 0.6667, 0.2167], ["Ga", 0.3333, 0.1667, 0.2167], ["Ga", 0.5, 0.5, 0.2167], ["Ga", 0.6667, 0.8333, 0.2167], ["Ga", 0.5, 0.0, 0.2167], ["Ga", 0.6667, 0.3333, 0.2167], ["Ga", 0.8333, 0.6667, 0.2167], ["Ga", 0.8333, 0.1667, 0.2167], ["N", 0.1667, 0.6667, 0.2301], ["N", 0.3333, 1.0, 0.2301], ["N", 0.1667, 0.1667, 0.2301], ["N", 0.3333, 0.5, 0.2301], ["N", 0.5, 0.8333, 0.2301], ["N", 0.5, 0.3333, 0.2301], ["N", 0.6667, 0.6667, 0.2301], ["N", 0.8333, 1.0, 0.2301], ["N", 0.6667, 0.1667, 0.2301], ["N", 0.8333, 0.5, 0.2301], ["N", 0.0, 0.8333, 0.2301], ["N", 1.0, 0.3333, 0.2301], ["H", 0.3333, 1.0, 0.2513], ["H", 0.1667, 0.1667, 0.2513], ["H", 0.3333, 0.5, 0.2513], ["H", 0.5, 0.8333, 0.2513], ["H", 0.6667, 0.6667, 0.2513], ["H", 0.6667, 0.1667, 0.2513], ["H", 0.8333, 0.5, 0.2513], ["H", 0.0, 0.8333, 0.2513], ["H", 1.0, 0.3333, 0.2513], ["O", 0.0354, 0.467, 0.9609], ["Al", 0.7538, 0.656, 0.6993], ["O", 0.9482, 0.9135, 0.8239], ["Al", 0.664, 0.8815, 0.8939], ["O", 0.5501, 0.7977, 0.6645], ["Al", 0.3905, 0.099, 0.94], ["O", 0.3465, 0.4991, 0.6714], ["Si", 0.2576, 0.7532, 0.6971], ["O", 0.8149, 0.7442, 0.8667], ["O", 0.0002, 0.7226, 0.8347], ["O", 0.1445, 0.5866, 0.7037], ["Al", 0.5441, 0.1098, 0.7627], ["Si", 0.1203, 0.6186, 0.8952], ["N", 0.6819, 0.3497, 0.6264], ["Al", 0.3377, 0.483, 0.6369], ["Si", 0.7408, 0.5105, 0.9517], ["Al", 0.3761, 0.1178, 0.824], ["O", 0.1826, 0.5517, 0.7626], ["O", 0.4569, 0.2676, 0.9242], ["Si", 0.7939, 0.0464, 0.7839], ["O", 0.6167, 0.2423, 0.7311], ["N", 0.2288, 0.5726, 0.9092], ["Si", 0.6714, 0.7618, 0.6515], ["O", 0.6647, 0.7912, 0.6197], ["Al", 0.576, 0.8156, 0.7059], ["Si", 0.2331, 0.904, 0.7449], ["N", 0.9708, 0.6663, 0.6756], ["Si", 0.9697, 0.9952, 0.6611], ["Al", 0.0853, 0.1249, 0.754], ["O", 0.7185, 0.3638, 0.8772], ["O", 0.9537, 0.5455, 0.7873], ["O", 0.6548, 0.6991, 0.8242], ["Al", 0.4287, 0.4542, 0.7585], ["N", 0.2144, 0.1203, 0.8107], ["O", 0.3919, 0.751, 0.7143], ["Si", 0.5861, 0.3633, 0.7185], ["N", 0.8838, 0.6591, 0.9624], ["O", 0.8874, 0.4791, 0.7353], ["O", 0.4663, 0.9981, 0.9575], ["O", 0.6996, 0.5131, 0.9185], ["Al", 0.2786, 0.2842, 0.9351], ["O", 0.5962, 0.665, 0.7076], ["Si", 0.0348, 0.8114, 0.6969], ["O", 0.8382, 0.1587, 0.9615], ["O", 0.865, 0.2361, 0.6237], ["O", 0.3094, 0.9481, 0.8402], ["O", 0.3093, 0.7856, 0.6648], ["Si", 0.6521, 0.6566, 0.8564], ["Al", 0.4107, 0.618, 0.9026], ["Al", 0.9121, 0.5026, 0.6973], ["O", 0.579, 0.4919, 0.862], ["O", 0.8019, 0.6694, 0.7834], ["Si", 0.675, 0.7147, 0.7901], ["O", 0.7599, 0.065, 0.8161], ["Al", 0.6526, 0.4961, 0.6358], ["O", 0.1698, 0.354, 0.6236], ["Si", 0.9645, 0.8386, 0.8512], ["O", 0.1663, 0.8332, 0.9622], ["Al", 0.1824, 0.7633, 0.8357], ["O", 0.9941, 0.0932, 0.7244], ["O", 0.7271, 0.4532, 0.8261], ["Si", 0.044, 0.0801, 0.8146], ["O", 0.5671, 0.4399, 0.7451], ["O", 0.2795, 0.279, 0.7641], ["O", 0.2967, 0.1529, 0.9624], ["O", 0.0468, 0.6684, 0.9183], ["Si", 0.4262, 0.799, 0.6436], ["O", 0.2828, 0.0022, 0.91], ["O", 0.8889, 0.2569, 0.7151], ["O", 0.7235, 0.9766, 0.7075], ["N", 0.9752, 0.1014, 0.7837], ["Al", 0.2508, 0.5711, 0.7302], ["O", 0.7211, 0.4775, 0.6991], ["N", 0.9068, 0.7512, 0.722], ["O", 0.6505, 0.8896, 0.9651], ["Al", 0.7993, 0.2853, 0.7413], ["O", 0.8676, 0.3776, 0.6697], ["Si", 0.1178, 0.0016, 0.9063], ["O", 0.646, 0.6074, 0.6615], ["Si", 0.0269, 0.7588, 0.9429], ["O", 0.8157, 0.8514, 0.6675], ["Al", 0.4804, 0.844, 0.9489], ["O", 0.9295, 0.9819, 0.9659], ["Al", 0.2053, 0.5166, 0.9456], ["Si", 0.1248, 0.6351, 0.7808], ["Al", 0.4377, 0.4873, 0.6988], ["Al", 0.9863, 0.6709, 0.6385], ["O", 0.211, 0.7534, 0.873], ["Al", 0.9223, 0.6539, 0.7531], ["Si", 0.8602, 0.3576, 0.8805], ["O", 0.5034, 0.8109, 0.9143], ["O", 0.7421, 0.9854, 0.8661], ["Si", 0.8405, 0.1114, 0.8456], ["N", 0.0022, 0.0492, 0.6267], ["O", 0.003, 0.1492, 0.8407], ["O", 0.5232, 0.6025, 0.7781], ["O", 0.1271, 0.8046, 0.6222], ["N", 0.2014, 0.8595, 0.7096], ["N", 0.1155, 0.763, 0.7628], ["N", 0.955, 0.1327, 0.6729], ["Al", 0.8689, 0.3256, 0.9466], ["O", 0.791, 0.9681, 0.919], ["O", 0.9989, 0.5097, 0.8744], ["Si", 0.5341, 0.4411, 0.9276], ["O", 0.8548, 0.2549, 0.8565], ["O", 0.3615, 0.6532, 0.6237], ["O", 0.4889, 0.2304, 0.8485], ["O", 0.4826, 0.4684, 0.621], ["O", 0.8747, 0.3108, 0.9114], ["O", 0.1988, 0.0369, 0.7537], ["Si", 0.6275, 0.3793, 0.8526], ["Si", 0.8346, 0.3609, 0.6377], ["N", 0.4488, 0.1601, 0.7877], ["N", 0.4034, 0.4655, 0.9181], ["Si", 0.3003, 0.155, 0.7797], ["O", 0.3967, 0.9604, 0.7492], ["O", 0.8198, 0.64, 0.622], ["O", 0.3444, 0.4841, 0.7292], ["O", 0.2103, 0.6783, 0.8098], ["O", 0.3462, 0.6787, 0.9627], ["N", 0.5819, 0.4944, 0.9623], ["O", 0.4836, 0.9328, 0.6238], ["O", 0.566, 0.7048, 0.8778], ["O", 0.7161, 0.8704, 0.7791], ["O", 0.0676, 0.9487, 0.6773], ["Si", 0.8115, 0.001, 0.9511], ["Al", 0.0062, 0.2127, 0.6394], ["O", 0.1515, 0.1544, 0.9141], ["Si", 0.8844, 0.1146, 0.7058], ["N", 0.7387, 0.3598, 0.9616], ["Al", 0.8623, 0.5919, 0.8104], ["O", 0.972, 0.5065, 0.6231], ["O", 0.4597, 0.3401, 0.6976], ["N", 0.7242, 0.1317, 0.765], ["Al", 0.2583, 0.9348, 0.8756], ["N", 0.0953, 0.9409, 0.8732], ["O", 0.0135, 0.8805, 0.9268], ["O", 0.2061, 0.3614, 0.9596]]}, "definitions": "The barrier for holes is the channel's valence edge less the insulator's, and that for electrons is the insulator's conduction edge less the channel's. By our own rule, the glass's valence edge passes over one filled level for every 20 anions, which in oxides usually puts it 0.2 to 0.7 eV under the highest, and with nitrogen can put it further. Its conduction edge passes over up to as many empty levels that are spread over fewer than ten atoms.", "run_times": ["r²SCAN and HSE06 on the channel's crystal (4 atoms): 11 s on 16 vCPUs (Intel Xeon).", "melt, quench and vibrations of the glass with PET-MAD, 6 runs (124 atoms): 2,225 to 3,241 s each on 4 vCPUs (AMD EPYC).", "r²SCAN relaxation of the glass in the DFT code, 6 runs (124 atoms): 115 to 308 s each on 16 vCPUs (AMD EPYC, Intel Xeon).", "levels of the glass in the DFT code, once with HSE06 and twice with dielectric-dependent PBE0, 6 runs (124 atoms): 202 to 381 s each on 16 vCPUs (AMD EPYC, Intel Xeon).", "melt and quench of the insulator on the channel with PET-MAD, 10 runs (306 atoms): 886 to 4,164 s each on 16 vCPUs (AMD EPYC, Intel Xeon).", "r²SCAN relaxation of the stack in the DFT code, 10 runs (396 atoms): 277 to 1,438 s each on 16 vCPUs (AMD EPYC, Intel Xeon)."]}